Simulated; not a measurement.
{"formula": "LaNi3Al2", "space_group": "P6/mmm", "property": "Bader charges", "method": {"name": "r²SCAN, with Bader's analysis of the density", "program": "our DFT code", "known_error": "In our tests on over 100 crystals, our DFT code's and VASP's mean charges of an element differed by 0.01 e in the median, and by about 0.3 e at most, in perchlorates, where our DFT code's match a calculation with all the electrons."}, "notes": ["A Bader charge is not an oxidation state: in a salt it's usually smaller, and in an alloy it also counts how the atoms share the space.", "Our own script averages the atoms' charges, and gives any maximum of the density on a bond between two like atoms of a non-metal or metalloid to those atoms.", "Electrons between the atoms, as in an electride, count as an atom's unless the density has a maximum there."], "structure": {"cell": {"a": 5.357, "c": 3.775}, "sites": [["La", "1a", 0, 0, 0], ["Ni", "3g", 0.5, 0, 0.5], ["Al", "2c", "1/3", "2/3", 0]], "relaxed_in": "r²SCAN", "starting_structure": "a calculated one from the Alexandria database"}, "values": {"mean_charges_e": {"La": 1.4, "Ni": -1.43, "Al": 1.45}, "mean_basin_volumes_Å3": {"La": 20.9, "Ni": 18.9, "Al": 8.1}}, "ground_state": {"method": "r²SCAN", "program": "our DFT code", "energy_above_hull_meV_per_atom": 47, "magnetic_order": "none"}, "run_times": {"this_property": ["Our DFT code, r²SCAN single point with Bader charges (6 atoms, 1,053 k-points): 19 s on 4 vCPUs (AMD EPYC)."]}}